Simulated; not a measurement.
{"formula": "Sr3Zn9Al2", "space_group": "Immm", "property": "plasma frequency and Fermi velocity", "method": {"name": "r²SCAN", "program": "The DFT code and BoltzTraP2 26.3.1", "known_error": "In our tests on 28 metals, its plasma frequencies missed the measured ones by 13% in the median and were mostly too high, most of all in the magnets Fe and FeSn, at 1.7 and 2.6 times the measured."}, "notes": ["BoltzTraP2 interpolated the bands from 818 irreducible k-points. The sums over the Fermi surface are at 300 K, without spin–orbit coupling. The plasma frequency is Drude's, unscreened. All electrons are taken to have one mean free path λ, which isn't calculated. Correlations that make electrons heavier are left out."], "structure": {"cell": {"a": 4.344, "b": 9.862, "c": 13.161}, "sites": [["Sr", "2a", 0, 0, 0], ["Sr", "4i", 0, 0, 0.2953], ["Zn", "2d", 0.5, 0, 0.5], ["Zn", "8l", 0, 0.2846, 0.1249], ["Zn", "8l", 0, 0.3467, 0.3339], ["Al", "4h", 0, 0.1946, 0.5]], "relaxed_in": "r²SCAN", "starting_structure": "a calculated one from the Alexandria database"}, "values": {"plasma_frequency_eV": 4.05, "rms_fermi_velocity_1e5_m_per_s": 5.94, "resistivity_times_mean_free_path_1e-16_ohm_m2": 19.7, "lowest_plasma_frequency_eV": 3.29, "highest_plasma_frequency_eV": 4.93, "resistivity_times_mean_free_path_along_best_axis_1e-16_ohm_m2": 13.3, "resistivity_times_mean_free_path_along_worst_axis_1e-16_ohm_m2": 29.7}, "ground_state": {"method": "r²SCAN", "program": "dft", "energy_above_hull_meV_per_atom": 57, "magnetic_order": "none"}, "notes_on_the_results": {"notes": ["The plasma frequency is 4.93 eV along a, 3.75 along c and 3.29 along b, with a root mean square of 4.05. On their own k-mesh, these sums have 0.36 states per eV and atom at the Fermi level.", "The resistivity times λ is 13.3 × 10⁻¹⁶ Ω m² along a, 22.8 along c and 29.7 along b, with a harmonic mean of 19.7."]}, "run_times": {"this_property": ["r²SCAN single point with band energies, 7 runs (14 atoms, 160 k-points): from 11 s (bands at 54 k-points) to 39 s (bands at 818 k-points) on 16 vCPUs (AMD EPYC), summing to 2.9 min.", "BoltzTraP2, band interpolation and Boltzmann transport, 4 runs (14 atoms): from 4 s (7 bands, 54 irreducible k-points) to 10 s (8 bands, 818 irreducible k-points) on 4 vCPUs (AMD EPYC), summing to 26 s.", "Together these used 48 vCPU-minutes."]}}